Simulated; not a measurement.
{"formula": "Ca2CoSbO6", "space_group": "P2_1/c", "property": "orbital make-up of the electronic states", "method": {"name": "r²SCAN+U (U = 2.3 eV on Co), with Löwdin's projections of the states", "program": "our DFT code", "known_error": "In our tests on eleven compounds of Cr to Ni, VASP's U, which acts on other orbitals than our DFT code's, gave the d states 1 to 9 points more of the valence edge, in one made the lowest empty state another band's, and moved the d states' centre up by up to 0.4 eV and the anion's p down by up to 0.6 in the five where those were compared, while another choice of orbitals often changes a share by 10 to 60% of itself."}, "notes": ["Our DFT code projects the states on free atoms' orbitals, made orthogonal by Löwdin's method, and our own script averages over energy, so counts and shares are approximate.", "A shell's centre is the mean energy of the middle 80% of its filled states, over all its element's atoms, and its marks are the means around their 10% and 90% points. Its count includes its share of the bonds, so a formally empty shell has one too.", "What a shell has below the lowest energy that is counted, as in the 2s bands of N, O and F, is left out, so its count can be short.", "Energies are from the valence-band top, and states are counted down to −12 eV, or −17 for Sb 5s. A shell may have gaps between its marks, so its centre is a mean and needn't be a level. Weight in a distant band can pull a mark far out, and the centre too.", "The U lowers the filled states of the shell that it acts on and raises the empty ones, so these figures depend on its size.", "The shares of the highest filled and the lowest empty state are means over any states that are degenerate with them. Those within 0.3 eV can differ, since a flatter band nearby can outweigh that state.", "The rest of the states lies in shells that aren't named, such as most elements' outer s, or in no orbital, as between the atoms. Most metals' empty p shells aren't projected on, so their neighbours' counts and shares take in part of that weight.", "The empty d shell of Ca is projected on for the shares, and not for the counts.", "The d shell of Ca is wide enough to take in part of the neighbours' states, so its weight in the filled states can be too high.", "These states are calculated without spin–orbit coupling, which would split Sb 5p.", "The remaining notes are on the crystal's structure and ground state.", "In our tests on oxides, the gap in r²SCAN with a U missed measured ones by 0.5 eV on average, and was about as often too wide as too narrow.", "r²SCAN+U can choose the wrong magnetic order, or give one to a crystal that really has none."], "caution": "The crystal's structure or ground state is in some doubt; see the notes after the results.", "values": {"filled_shells": {"Co 3d": {"electrons_per_atom": 6.8, "centre_eV": -4.74, "lower_mark_eV": -6.6, "upper_mark_eV": -1.2}, "Sb 5s": {"electrons_per_atom": 0.7, "centre_eV": -7.98, "lower_mark_eV": -8.4, "upper_mark_eV": -5.1}, "Sb 5p": {"electrons_per_atom": 1.1, "centre_eV": -4.54, "lower_mark_eV": -6.0, "upper_mark_eV": -2.3}, "O 2p": {"electrons_per_atom": 5.2, "centre_eV": -2.13, "lower_mark_eV": -5.3, "upper_mark_eV": -0.6}}, "shares_within_0.3_eV_of_the_valence_band_top_percent": {"O 2p": 82, "Co 3d": 13, "Ca 3d": 2, "the rest": 3}, "shares_within_0.3_eV_of_the_conduction_band_bottom_percent": {"Co 3d": 83, "O 2p": 15, "Ca 3d": 1, "the rest": 1}, "shares_of_the_highest_filled_state_percent": {"O 2p": 81, "Co 3d": 15, "Ca 3d": 1, "the rest": 3}, "shares_of_the_lowest_empty_state_percent": {"Co 3d": 84, "O 2p": 12, "Sb 5p": 1, "Ca 3d": 1, "the rest": 2}}, "structure": {"cell": {"a": 5.37, "b": 5.547, "c": 9.397, "beta": 124.2}, "sites": [["Ca", "4e", 0.235, 0.0523, 0.749], ["Co", "2a", 0, 0, 0], ["Sb", "2d", 0.5, 0, 0.5], ["O", "4e", 0.1583, 0.2009, 0.4518], ["O", "4e", 0.2465, 0.7035, 0.4534], ["O", "4e", 0.3462, 0.0274, 0.2544]], "relaxed_in": "r²SCAN+U (U = 2.3 eV on Co)", "starting_structure": "a calculated one from the Alexandria database"}, "ground_state": {"method": "r²SCAN+U", "program": "our DFT code", "energy_above_hull_meV_per_atom": 39, "magnetic_order": "antiferromagnetic", "kind_of_order_is_decided_in_this_method": false}, "notes_on_the_results": {"notes": ["The remaining notes are on the crystal's structure and ground state.", "The electrons with a U may settle in several states, and this is the lowest that a search found in this cell."]}, "run_times": {"this_property": ["Our DFT code, r²SCAN+U single point with density of states, 2 runs (40 atoms, 4×4×4 k-mesh, 7×7×7 k-mesh for the density of states, spin-polarised): 3.9 to 4.1 min each on 16 vCPUs (AMD EPYC).", "Of these, the runs added for the analysis of the shells (methods run: r²SCAN+U) used 62 vCPU-minutes.", "Of these, the runs added for the analysis of the band edges (methods run: r²SCAN+U) used 66 vCPU-minutes.", "A calculation may also rest on runs that weren't added for it."]}}